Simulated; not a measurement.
{"formula": "CaFeO2Cl", "space_group": "C2/m", "property": "altermagnetism and spin splitting", "method": {"name": "r²SCAN+U (U = 2.5 eV on Fe)", "program": "dft", "known_error": "Its classing of a given order agreed with a second analysis for all 137 antiferromagnets in our tests, so it is as sure as the calculated order and structure."}, "notes": ["The remaining notes are on the crystal's structure and ground state.", "In our tests on oxides, the gap in r²SCAN with a U missed measured ones by 0.5 eV on average, and was about as often too wide as too narrow.", "r²SCAN+U can choose the wrong magnetic order, or give one to a crystal that really has none."], "structure": {"cell": {"a": 10.04, "b": 3.821, "c": 8.719, "beta": 103.37}, "sites": [["Ca", "4i", 0.1091, 0, 0.2932], ["Fe", "4i", 0.3632, 0, 1.0006], ["O", "4i", 0.1827, 0, 0.0536], ["O", "4i", 0.4754, 0, 0.8369], ["Cl", "4i", 0.1642, 0, 0.6256]], "relaxed_in": "r²SCAN+U (U = 2.5 eV on Fe)", "starting_structure": "a measured one from the Crystallography Open Database"}, "values": {"is_altermagnet": false, "largest_spin_moment_within_a_sphere_μB": 3.81}, "ground_state": {"method": "r²SCAN+U", "program": "dft", "energy_above_hull_meV_per_atom": 0, "magnetic_order": "antiferromagnetic"}, "notes_on_the_results": {"notes": ["In the calculated order, spins are opposed in all of the Fe–Fe pairs at 2.75 Å and in half at 2.97 Å. The real crystal's pattern can be another.", "It isn't an altermagnet, since a translation takes one spin's atoms to the other's, which makes the two spins' bands the same at every k-point. None of the orders that were searched is one."]}}